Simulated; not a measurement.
{"fragment": "CH3CH2CH2CH3", "formula": "C4H10", "face": "Rh(111)", "about": "Part of a network of reactions for the thermal atomic layer deposition of Rh on itself. The slab was cut from the crystal at rev-vdW-DF2's lattice (a = 3.811 Å), and is 6.6 Å thick, with its lowest 50% of atoms held. In rev-vdW-DF2's tests of this slab with Cl, CO and an adatom, a finer k-mesh than the energies' moved an energy of adsorption by up to 0.01 eV (0.6%), a wider cell (where the site was the same) by 0.04 eV (2.1%), and more held layers by 0.06 eV (3.0%), where the percentages are of those energies' mean size. The clean slab has no moment in rev-vdW-DF2, but r²SCAN+rVV10 has a magnetic state that is 3 meV an atom lower, which isn't used.", "method": "Plane-wave PAW DFT. rev-vdW-DF2 made the structures and vibrations, from starts that learned potentials proposed, and r²SCAN+rVV10, optB88-vdW and RPBE are single points on those structures. optB88-vdW is close kin to rev-vdW-DF2, so their agreement shows little, and RPBE has no dispersion, so it binds large fragments too weakly. A star marks what is adsorbed. Each fragment is alone in its cell on a clean face, where a film that grows is crowded and rough. Energies are electronic, with no zero-point energy unless they say so. The slab is Rh64, with its lowest 32 atoms held, in a cell of 1.01 nm² by 25 Å, with a dipole correction. Its k-mesh is 2×2 shifted for structures and 3×3 shifted for energies, which are extrapolated from a Gaussian smearing of 0.2 eV. Each energy had a search for lower electronic states. rev-vdW-DF2's also tested for a magnet, and the other methods have spin only where it found one. Free molecules and solids were relaxed in rev-vdW-DF2 too, in cells and meshes of their own, and each method has one cutoff for them and the slab. Atoms count as bonded within 1.22 times the sum of their covalent radii plus 0.1 Å, and hollows of different stacking aren't told apart. Wavenumbers are with the slab held still, so by the reduced mass the stretch of a bond to one of its atoms is too low, by up to about half where that atom is much the lighter.", "search": "The learned potential PET-MAD relaxed 56 starts, which were made by docking it at random sites. It then tried 32 changes to the lowest. Another learned potential relaxed 96 more starts. DFT relaxed 4 of the proposed structures.", "known_errors": ["Against 9 binding energies of H, O and small molecules on Ru, Rh and Ir, derived from measurements, the mean absolute error was 0.33 eV (29% of the mean size) in rev-vdW-DF2, 0.49 (43%) in r²SCAN+rVV10, 0.33 (29%) in optB88-vdW and 0.29 (25%) in RPBE. In rev-vdW-DF2, all of them were too strong. RPBE's error is mostly that of NH₃ and two alkanes, which it binds too weakly or not at all. In rev-vdW-DF2, 7 differences between them of over 0.2 eV (0.61 on average) were 25% off, and 100% had the right sign. So rev-vdW-DF2 missed our pass mark (0.2 eV and 25%, with differences under 50% off and 85% right in sign). Trends between faces are barely tested. No measured case had a halogen, a precursor or a large ligand, or was on Mo or a compound.", "A random 75 early fragments were searched again, about three times as hard and from another seed. In rev-vdW-DF2 that found a state over 0.1 eV lower (3% of a mean formation energy) in 6 of them, by at most 0.8 eV. The larger ones among them had had about 50 to 65 starts on PET-MAD, where later ones have 112."], "adsorption_energy_eV": {"reaction": "CH3CH2CH2CH3(g) → CH3CH2CH2CH3*", "rev-vdW-DF2": -0.56, "r²SCAN+rVV10": -0.75, "optB88-vdW": -0.65, "RPBE": 0.38, "range": "1.13 eV, 193% of their mean size (0.19 eV without RPBE)", "signs": "differ, but only by RPBE's"}, "formation_energy_eV": {"reaction": "4 CH4(g) → CH3CH2CH2CH3* + 3 H2(g)", "rev-vdW-DF2": 1.39, "r²SCAN+rVV10": 1.46, "optB88-vdW": 1.3, "RPBE": 2.77, "range": "1.47 eV, 85% of their mean size (0.16 eV without RPBE)", "signs": "agree"}, "desorption": {"about": "Whole, by detailed balance with an ideal gas, assuming that every collision sticks with no barrier, on 15 sites a nm². It may react sooner. The adsorbate's atoms vibrate harmonically on a rigid slab, with imaginary modes and those under 50 cm⁻¹ raised to that, which understates the entropy of what is loosely bound.", "°C": [200, 300, 400], "rev-vdW-DF2_zero_point_change_on_adsorbing_eV": -0.05, "free_energy_of_adsorption_at_10_Pa_eV": {"rev-vdW-DF2": [0.54, 0.77, 1.0], "r²SCAN+rVV10": [0.35, 0.58, 0.81], "optB88-vdW": [0.45, 0.68, 0.91]}, "log10_rate_constant_per_s": {"rev-vdW-DF2": [9.8, 10.8, 11.4], "r²SCAN+rVV10": [7.8, 9.1, 10.0], "optB88-vdW": [8.8, 10.0, 10.7], "range": [2.0, 1.7, 1.4]}, "unbound_at_this_structure_or_too_weakly_bound_for_a_rate_in": ["RPBE"]}, "in_rev-vdW-DF2": {"bonded": "no bond to the slab", "bonds_to_the_slab_Å": "none, and the nearest contact is 2.30 Å", "own_bonds_Å": {"C1–C5": 1.52, "C5–C8": 1.52, "C8–C11": 1.52}, "bader_charge_e": 0.01, "bader_charges_e": {"C1": 0.02, "C5": 0.05, "C8": 0.05, "C11": 0.02}, "work_function_eV": {"clean": 5.43, "with_it": 4.83}, "largest_move_of_a_slab_atom_Å": 0.01, "wavenumbers_cm-1": "21 40 53 81 84 141 168 241 261 276 422 677 758 823 908 945 1002 1048 1125 1129 1210 1239 1268 1327 1343 1345 1379 1392 1406 1411 1427 1430 2672 2713 2777 2799 2925 2931 2958 2961 3004 3007", "structure_Å": "C1 0.00 0.00 3.29; H2 0.54 -0.28 4.21; H3 -0.03 1.10 3.22; H4 0.62 -0.36 2.43; C5 -1.39 -0.61 3.24; H6 -2.01 -0.22 4.07; H7 -1.92 -0.28 2.31; C8 -1.39 -2.14 3.27; H9 -0.82 -2.51 2.38; H10 -0.81 -2.49 4.15; C11 -2.78 -2.75 3.28; H12 -3.36 -2.42 4.15; H13 -3.36 -2.43 2.38; H14 -2.75 -3.85 3.27"}, "run_times": ["a search for a fragment's poses with the learned potential PET-MAD (78 atoms): 225 s on 16 vCPUs (AMD EPYC).", "relaxations with a learned potential, and not DFT (78 atoms): 14 s on one shared H100.", "rev-vdW-DF2 relaxation of a slab, 5 runs (64 to 78 atoms): 27 to 200 s each on 16 vCPUs (AMD EPYC).", "rev-vdW-DF2 single point on a slab, with a search for lower electronic states, 3 runs (64 to 78 atoms): 18 to 285 s each on 16 vCPUs (AMD EPYC).", "r²SCAN+rVV10 single point on a slab, with a search for lower electronic states, 2 runs (64 to 78 atoms): 101 to 141 s each on 16 vCPUs (AMD EPYC).", "optB88-vdW single point on a slab, with a search for lower electronic states, 2 runs (64 to 78 atoms): 40 to 49 s each on 16 vCPUs (AMD EPYC).", "RPBE single point on a slab, with a search for lower electronic states, 2 runs (64 to 78 atoms): 29 to 43 s each on 16 vCPUs (AMD EPYC).", "rev-vdW-DF2 force constants of an adsorbate by finite differences in the DFT code, 3 runs (78 atoms): 391 to 438 s each on 16 vCPUs (AMD EPYC)."]}